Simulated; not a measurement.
{"material": "Rh(001) on WO₃(−101) (monoclinic tungsten trioxide structure)", "family": "metal films on oxides and halides", "design": {"metal": "Rh(001)", "substrate": "WO3(-101)"}, "interface": "Rh(001) on WO₃(−101) (monoclinic tungsten trioxide structure)", "metal_structure": "fcc", "model": "A clean film on a clean face, at 0 K. It is strained to a common cell with at least six of its atoms to a layer, and never to a smaller one or a multiple of that, even where the two lattices match, so it usually meets the face at many different sites. The work of adhesion is the work to part them, or twice the metal's surface energy if that is less. The contact angle follows from it by the Young–Dupré equation.", "method": "r²SCAN+rVV10 with PAW at 450 eV, in the DFT code. The learned potential PET-MAD searched for the face's reconstruction and the film's placing, and DFT relaxed the lowest that it found, with the ceramic's lower half held and the film's outer layers rigid. There is no dipole correction. Each material's crystal and surface energy, and an insulator's band edges, were calculated once beforehand, and aren't among this design's timed runs.", "check_against_measurements": {"summary": "The work of adhesion was compared with published wetting, mostly read at second hand (Harding 1970, Ogino 1973, Li 1992, Gladkikh 2015, and others). Nearly all is of liquid drops, whose works were divided by 0.78, the median ratio of the liquids' measured tensions to the calculated surface energies. On 46 pairs, changes were 0.73 J/m² off, against 0.84 for predicting none, but changes of substrate alone were no better than predicting none, and Fe, Co and Ni on silica came out about 1 J/m² too low. So the least change is supported only for a change of metal. A single contact angle, fitted to all pairs, does better, at 0.60. Pairs that reacted in the laboratory were left out, though some are allowed here, such as Ti on MgO. The angle was not scored, and the height and the barrier are unchecked. Three pairs that were found later, on Y₂O₃ and BaTiO₃, were missed by 0.4 to 0.6 J/m², and leave those figures nearly as they are. Only 16 of the listed crystals were compared, so the rest are unchecked, as are films of Sb, Bi and compounds.", "properties": {"work of adhesion": {"bar": "missed, with an error in a change of 0.73 J/m² where at most 0.45 was allowed, and 73% of signs right where 80% were needed", "least_change_taken_as_resolved": "0.8 J/m²"}}, "failed": {"a work of adhesion's change between two substrates": "an error in a change of 0.68 J/m², against a bar of 0.45 and 0.60 for predicting no change"}}, "warnings": ["A barrier below about 1 eV may be no barrier at all, since r²SCAN's Fermi level stops near its own conduction edge, which lies up to 0.8 eV below HSE06's.", "There is no Hubbard U, and no spin unless the metal is a magnet, so electrons that pass to the oxide's cations are poorly described."], "work_of_adhesion_J_per_m2": 0.91, "work_to_part_J_per_m2": 0.91, "work_to_part_before_sides_relax_J_per_m2": 1.58, "work_to_part_by_PET_MAD_J_per_m2": 0.75, "given_back_as_sides_relax_J_per_m2": {"film": 0.04, "ceramic": 0.63}, "contact_angle_degrees": 135, "metal_surface_energy_J_per_m2": 3.08, "ceramic_surface_energy_mean_of_both_faces_J_per_m2": 0.78, "first_layer_above_highest_ceramic_atom_angstrom": 1.58, "first_layer_to_nearest_ceramic_atom": {"Rh–W": {"least_angstrom": 3.65, "mean_angstrom": 4.12, "film_atoms": 8, "film_atoms_near_the_least": 4, "near_means_within_angstrom": 0.35}, "Rh–O": {"least_angstrom": 2.07, "mean_angstrom": 2.76, "film_atoms": 8, "film_atoms_near_the_least": 4, "near_means_within_angstrom": 0.35}}, "in_the_top_angstrom_of_a_cell_of_the_bare_face": "2 O", "area_angstrom2": 56.6, "film_principal_strains": [0.0057, -0.019], "angle_as_laid_between_film_shortest_in_plane_bond_and_face_shortest_repeat_degrees": 45.7, "k_mesh": [4, 3, 1], "electron_barrier_with_HSE06_edges_eV": 0.07, "ceramic_HSE06_gap_on_its_mesh_eV": 3.1, "barrier_range_over_the_middle_atoms_eV": 0.54, "barrier_definition": "The bulk's HSE06 conduction edge, lined up on the electrostatic potential at the slab's middle atoms, less the slab's r²SCAN+rVV10 Fermi level. The range is the span of those atoms' line-ups. That span is between single sites of a thin, relaxed slab, and isn't the mean's error. In 173 test designs the innermost atoms alone moved the mean by at most about 0.25 eV.", "bulk_HSE06_and_r2SCAN_edges_seconds_on_16_CPUs": 1172, "crystals": ["WO₃ is indexed in P21/c, with a = 7.277 Å, b = 7.432 Å, c = 10.402 Å, β = 132.9°, as DFT relaxed it. It started from the Crystallography Open Database's entry 2106382, which PET-MAD relaxed first."], "structure_relaxed_by_PET_MAD": {"cell_angstrom": [[0.0, 7.432, 0.0], [-7.619, 0.0, 0.0], [0.0, 0.0, 34.751]], "elements": ["W", "W", "O", "O", "O", "O", "O", "O", "O", "O", "O", "O", "O", "O", "W", "W", "W", "W", "O", "O", "O", "O", "O", "O", "O", "O", "O", "O", "O", "O", "W", "W", "W", "W", "O", "O", "O", "O", "O", "O", "O", "O", "O", "O", "O", "O", "W", "W", "W", "W", "O", "O", "O", "O", "O", "O", "O", "O", "O", "O", "O", "O", "W", "W", "Rh", "Rh", "Rh", "Rh", "Rh", "Rh", "Rh", "Rh", "Rh", "Rh", "Rh", "Rh", "Rh", "Rh", "Rh", "Rh", "Rh", "Rh", "Rh", "Rh", "Rh", "Rh", "Rh", "Rh", "Rh", "Rh", "Rh", "Rh", "Rh", "Rh", "Rh", "Rh"], "positions_angstrom": [[-3.199, 3.783, 7.18], [-3.421, 0.087, 7.182], [-3.081, 5.615, 7.352], [-3.549, 0.102, 5.5], [-3.116, 3.643, 5.501], [-3.531, 1.896, 7.521], [-4.948, 3.947, 8.006], [-5.064, 7.19, 8.013], [-1.636, 0.184, 7.977], [-1.534, 3.516, 8.002], [-1.716, 5.498, 9.701], [-7.039, 3.962, 9.605], [-7.199, 7.054, 9.626], [-5.478, 1.789, 9.605], [-1.616, 7.284, 9.821], [-5.035, 3.512, 9.832], [-5.47, 7.227, 9.907], [-1.115, 3.585, 9.886], [-4.997, 5.517, 10.19], [-3.28, 3.38, 10.058], [-3.351, 0.192, 10.033], [-1.067, 1.796, 10.076], [-1.172, 7.16, 11.707], [-1.157, 3.978, 11.703], [-5.533, 3.433, 11.713], [-5.512, 0.277, 11.705], [-5.001, 5.64, 13.18], [-3.254, 0.377, 13.228], [-3.35, 3.508, 13.229], [-1.046, 1.931, 13.272], [-5.446, 3.93, 13.497], [-1.131, 0.16, 13.502], [-1.663, 3.876, 13.569], [-4.968, 0.214, 13.574], [-1.731, 5.645, 13.828], [-7.063, 7.247, 13.874], [-7.157, 4.075, 13.874], [-5.391, 1.926, 13.905], [-4.851, 4.015, 15.421], [-4.853, 7.177, 15.421], [-1.681, 0.298, 15.427], [-1.651, 3.453, 15.432], [-1.454, 5.573, 17.068], [-7.04, 3.762, 16.969], [-7.104, 7.384, 16.958], [-5.163, 1.858, 17.048], [-1.588, 7.412, 17.203], [-4.944, 3.692, 17.196], [-5.347, 7.377, 17.195], [-1.177, 3.664, 17.205], [-5.171, 5.575, 17.572], [-3.216, 3.672, 17.605], [-3.312, 0.047, 17.612], [-1.263, 1.856, 17.562], [-0.99, 7.198, 19.172], [-0.934, 4.006, 19.185], [-5.544, 3.471, 19.173], [-5.597, 0.294, 19.168], [-6.734, 5.624, 20.183], [-7.128, 7.433, 21.971], [-7.012, 3.752, 21.974], [-7.403, 1.9, 20.209], [-7.025, 3.788, 20.143], [-7.118, 0.07, 20.134], [-6.065, 10.225, 23.573], [-4.181, 8.387, 23.62], [-9.96, 10.238, 23.618], [-8.077, 8.403, 23.571], [-6.076, 6.52, 23.567], [-4.181, 12.104, 23.616], [-9.958, 6.523, 23.619], [-8.072, 12.107, 23.567], [-6.124, 12.115, 25.44], [-4.232, 10.247, 25.452], [-9.911, 12.096, 25.447], [-8.023, 10.226, 25.44], [-6.124, 8.4, 25.439], [-4.238, 6.53, 25.446], [-9.915, 8.378, 25.453], [-8.023, 6.512, 25.441], [-6.122, 10.242, 27.357], [-4.217, 8.384, 27.357], [-9.931, 10.242, 27.357], [-8.026, 8.384, 27.357], [-6.122, 6.526, 27.357], [-4.217, 12.1, 27.357], [-9.931, 6.526, 27.357], [-8.026, 12.1, 27.357], [-6.122, 12.1, 29.251], [-4.217, 10.242, 29.251], [-9.931, 12.1, 29.251], [-8.026, 10.242, 29.251], [-6.122, 8.384, 29.251], [-4.217, 6.526, 29.251], [-9.931, 8.384, 29.251], [-8.026, 6.526, 29.251]]}, "structure_relaxed_by_DFT": {"cell_angstrom": [[0.0, 7.432, 0.0], [-7.619, 0.0, 0.0], [0.0, 0.0, 34.751]], "elements": ["W", "W", "O", "O", "O", "O", "O", "O", "O", "O", "O", "O", "O", "O", "W", "W", "W", "W", "O", "O", "O", "O", "O", "O", "O", "O", "O", "O", "O", "O", "W", "W", "W", "W", "O", "O", "O", "O", "O", "O", "O", "O", "O", "O", "O", "O", "W", "W", "W", "W", "O", "O", "O", "O", "O", "O", "O", "O", "O", "O", "O", "O", "W", "W", "Rh", "Rh", "Rh", "Rh", "Rh", "Rh", "Rh", "Rh", "Rh", "Rh", "Rh", "Rh", "Rh", "Rh", "Rh", "Rh", "Rh", "Rh", "Rh", "Rh", "Rh", "Rh", "Rh", "Rh", "Rh", "Rh", "Rh", "Rh", "Rh", "Rh", "Rh", "Rh"], "positions_angstrom": [[-3.199, 3.783, 7.18], [-3.421, 0.087, 7.182], [-3.081, 5.615, 7.352], [-3.549, 0.102, 5.5], [-3.116, 3.643, 5.501], [-3.531, 1.896, 7.521], [-4.948, 3.947, 8.006], [-5.064, 7.19, 8.013], [-1.636, 0.184, 7.977], [-1.534, 3.516, 8.002], [-1.716, 5.498, 9.701], [-7.039, 3.962, 9.605], [-7.199, 7.054, 9.626], [-5.478, 1.789, 9.605], [-1.616, 7.284, 9.821], [-5.035, 3.512, 9.832], [-5.47, 7.227, 9.907], [-1.115, 3.585, 9.886], [-4.997, 5.517, 10.19], [-3.28, 3.38, 10.058], [-3.351, 0.192, 10.033], [-1.067, 1.796, 10.076], [-1.172, 7.16, 11.707], [-1.157, 3.978, 11.703], [-5.533, 3.433, 11.713], [-5.512, 0.277, 11.705], [-5.001, 5.64, 13.18], [-3.254, 0.377, 13.228], [-3.35, 3.508, 13.229], [-1.046, 1.931, 13.272], [-5.446, 3.93, 13.497], [-1.131, 0.16, 13.502], [-1.663, 3.876, 13.569], [-4.968, 0.214, 13.574], [-1.736, 5.655, 13.795], [-7.058, 7.234, 13.853], [-7.164, 4.084, 13.851], [-5.408, 1.934, 13.881], [-4.866, 4.028, 15.387], [-4.84, 7.18, 15.387], [-1.672, 0.307, 15.394], [-1.669, 3.463, 15.398], [-1.581, 5.585, 17.025], [-7.06, 3.877, 16.949], [-7.115, 7.292, 16.941], [-5.258, 1.87, 16.952], [-1.623, 7.449, 17.208], [-4.941, 3.702, 17.193], [-5.364, 7.402, 17.182], [-1.187, 3.715, 17.196], [-5.069, 5.588, 17.524], [-3.22, 3.578, 17.604], [-3.339, 0.166, 17.613], [-1.194, 1.868, 17.48], [-1.04, 7.217, 19.123], [-0.987, 4.006, 19.155], [-5.546, 3.471, 19.108], [-5.593, 0.313, 19.127], [-6.766, 5.619, 20.061], [-7.138, 7.418, 21.905], [-7.008, 3.781, 21.912], [-7.412, 1.898, 20.139], [-7.051, 3.758, 20.08], [-7.13, 0.041, 20.071], [-6.05, 10.218, 23.459], [-4.187, 8.388, 23.525], [-9.952, 10.245, 23.524], [-8.088, 8.414, 23.462], [-6.055, 6.514, 23.454], [-4.188, 12.107, 23.526], [-9.953, 6.528, 23.526], [-8.087, 12.12, 23.456], [-6.123, 12.119, 25.36], [-4.225, 10.252, 25.364], [-9.911, 12.1, 25.36], [-8.018, 10.228, 25.36], [-6.122, 8.406, 25.358], [-4.23, 6.535, 25.36], [-9.916, 8.382, 25.365], [-8.018, 6.514, 25.358], [-6.117, 10.246, 27.266], [-4.213, 8.388, 27.266], [-9.927, 10.246, 27.266], [-8.022, 8.388, 27.266], [-6.117, 6.53, 27.266], [-4.213, 12.104, 27.266], [-9.927, 6.53, 27.266], [-8.022, 12.104, 27.266], [-6.117, 12.104, 29.16], [-4.213, 10.246, 29.16], [-9.927, 12.104, 29.16], [-8.022, 10.246, 29.16], [-6.117, 8.388, 29.16], [-4.213, 6.53, 29.16], [-9.927, 8.388, 29.16], [-8.022, 6.53, 29.16]]}, "notes_on_the_results": {"warnings": ["The ceramic's top, from which the height is taken, is at its highest O, and 0.34 Å above the bare face's. Of the atoms in its outer 1 Å, 2 of 2 O have risen by 0.33 to 0.34 Å."]}, "run_times": ["search of a film's placings with PET-MAD (96 atoms): 69 s on 16 vCPUs (Intel Xeon).", "r²SCAN+rVV10 relaxation of a slab, 5 runs (32 to 96 atoms): 29 to 849 s each on 16 vCPUs (AMD EPYC, Intel Xeon).", "r²SCAN+rVV10 levels of a slab (96 atoms): 84 s on 16 vCPUs (AMD EPYC)."]}